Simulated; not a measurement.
{"property": "binding energies and charge levels of a defect pair", "host": "β-Ga₂O₃", "formula": "Ga2O3", "space_group": "C2/m", "defect": "C on a site of O next to N on a site of O", "symbol": "C_O–N_O", "method": "The defects' values and the gaps are calculated by DFT, and not measured. The main ones are the hybrid HSE06's, with PBE0's and r²SCAN's beside them where those were obtained. The program is the DFT code, a plane-wave PAW code, at 420 eV, with one mean-value k-point in each supercell. In every functional the cell is held at r²SCAN's lattice, and the host's sites and the distances between them are r²SCAN's. At each charge r²SCAN relaxed many starts in the small cell (sites, bonds made or broken, spins and random moves), and the best of those in the main cell. HSE06 then relaxed the best few at the charges that might be stable, with further starts where a carrier might settle on one atom. PBE0, whose gap is wider, relaxed HSE06's lowest states again. Charged cells have Kumagai and Oba's correction (Phys. Rev. B 89, 195205), by our own code, with the static permittivity. Band edges are the perfect crystal's in the same functional, a hybrid's from a coarse mesh plus r²SCAN's change to a fine one, and they aren't shifted to the measured gap. As a check of the size, r²SCAN's lowest structures were relaxed again in the large cell. There is no spin–orbit coupling, dispersion term or vibrational energy. Each run's spin is collinear and fixed. Open shells with no net spin were tried only on dangling bonds in a covalent crystal, or where some moments had turned over by themselves. Holes on separate anions were mostly tried only with parallel spins, so their net spin is undecided.", "known_error": "Against 60 measured levels of pairs, most of them in Si and none a deep one in an oxide, this method's HSE06 missed by 0.09 eV on average and by at most 0.42, so close levels or spins may be in the wrong order, and 14 of the 60 came out metastable or at or beyond a band's edge. Against 18 measured binding energies HSE06 missed by 0.21 eV on average and by at most 0.74, nearly always binding too strongly. Other functionals' values weren't checked against measurements. Levels in wide-gap oxides and nitrides are probably less sure, since they move with the share of exact exchange. The large cell moved about 95% of r²SCAN's levels and bindings by 0.09 eV or less, though it tends to move a layered host's further. Searching 61 defects again, with three times the random moves, found a lower state in HSE06 for 5 of them, by 0.2 to 0.5 eV, and at 7 of 183 stable charges.", "definitions": "The two parts are nearest neighbours of their kinds of site, and an interstitial lies beside its partner or on an atom beside it. A binding energy is the separate parts' energy less the pair's, so it's positive where they attract. At a fixed charge the parts share it in the cheapest way that their counted states allow, which may leave a hole (h⁺) or an electron (e⁻) to the crystal. At a given Fermi level each has its own stable charge, and electrons come and go at that level. A neutral defect is the lowest of its neutral state and its charged ones with their carriers given to the crystal, at the band's edge or self-trapped. Each charge has the lowest sites, shape and spin that were found for it, so a level may join states on unlike sites. Levels are thermodynamic. Stable charges, structures and unlabelled values are HSE06's. A level at or just beyond an edge is of a localised state, and may lie inside the real gap, above all where HSE06's is too narrow. Another functional's values are for the same charges, from its own valence band, and may lie outside its own gap. They're left out where no such state was obtained in it, or its lowest isn't counted. A state isn't counted if a carrier has over 30% of its weight spread on the far half of the atoms, so shallow, hydrogen-like levels are missing, and such a donor or acceptor shows as charged across the gap. Nor is one in which the host breaks down at an extreme charge, by joining its anions with more holes than the parts bring or by further atoms leaving their sites, though most that have a milder charge's shape do count, as do most pairs with v_O at +2. Such states weren't searched in full. A state's energy is its cell's less the perfect cell's, with its electrons exchanged at the valence band's top and no reservoir for its atoms. Its nearest atoms are in Å from its middle. An atom's moment is the spin in its share of the cell, which can be a neighbour's dangling bond's. A small v is a vacancy.", "notes_with_values_in_HSE06_unless_they_name_another_method": ["Some of these results are doubtful; see the notes after them."], "band_gap_eV": {"HSE06": 4.18, "PBE0": 4.9, "r2SCAN": 3.03}, "binding_energies": {"at_fixed_charge": [{"reaction": "C_O(+4) + N_O(0) → C_O–N_O(+4)", "binding_eV": {"HSE06": 0.86, "PBE0": 0.86, "r2SCAN": 1.0, "r2SCAN_in_the_large_cell": 0.96}}, {"reaction": "C_O(+3) + N_O(0) → C_O–N_O(+3)", "binding_eV": {"HSE06": 2.87, "PBE0": 2.87, "r2SCAN": 2.79, "r2SCAN_in_the_large_cell": 2.82}}, {"reaction": "C_O(+2) + N_O(-1) → C_O–N_O(+1)", "binding_eV": {"HSE06": 2.71, "PBE0": 2.72, "r2SCAN": 2.77, "r2SCAN_in_the_large_cell": 2.75}}, {"reaction": "C_O(0) + N_O(-1) → C_O–N_O(-1)", "binding_eV": {"HSE06": 1.85, "PBE0": 1.85, "r2SCAN": 1.83, "r2SCAN_in_the_large_cell": 1.82}}], "by_fermi_level_in_HSE06": [{"fermi_level": "the host's own trapped hole's", "reaction": "C_O(+5) + N_O(+4) + 5 e⁻ → C_O–N_O(+4)", "doubt": "Undecided, since in HSE06 it would move by -1.3 eV with the rearranged states that aren't counted.", "binding_eV": {"HSE06": -3.24}}, {"fermi_level": "mid-gap", "reaction": "C_O(+4) + N_O(0) + e⁻ → C_O–N_O(+3)", "binding_eV": {"HSE06": 2.51}}, {"fermi_level": "the conduction band's bottom", "reaction": "C_O(-2) + N_O(-1) → C_O–N_O(-1) + 2 e⁻", "binding_eV": {"HSE06": 1.14}}], "between_neutral_defects_in_HSE06": {"binding_eV": {"HSE06": 1.92}, "with_their_carriers_in_the_crystal": []}}, "stable_charges_in_HSE06": [4, 3, 1, -1], "charge_transition_levels": [{"transition": "(+4/+3)", "above_valence_band_eV": {"HSE06": 0.45, "PBE0": 0.83, "r2SCAN": -0.4, "r2SCAN_in_the_large_cell": -0.44}, "below_conduction_band_in_HSE06_eV": 3.74}, {"transition": "(+3/+1)", "above_valence_band_eV": {"HSE06": 2.41, "PBE0": 2.8, "r2SCAN": 1.49, "r2SCAN_in_the_large_cell": 1.5}, "below_conduction_band_in_HSE06_eV": 1.77}, {"transition": "(+1/-1)", "above_valence_band_eV": {"HSE06": 2.7, "PBE0": 3.09, "r2SCAN": 1.84, "r2SCAN_in_the_large_cell": 1.84}, "below_conduction_band_in_HSE06_eV": 1.48}], "levels_of_metastable_charges_between": [{"transition": "(+3/+2)", "above_valence_band_eV": {"HSE06": 2.41, "PBE0": 2.79, "r2SCAN": 1.37, "r2SCAN_in_the_large_cell": 1.4}, "below_conduction_band_in_HSE06_eV": 1.77}, {"transition": "(+2/+1)", "above_valence_band_eV": {"HSE06": 2.42, "PBE0": 2.8, "r2SCAN": 1.6, "r2SCAN_in_the_large_cell": 1.61}, "below_conduction_band_in_HSE06_eV": 1.77}, {"transition": "(+1/0)", "above_valence_band_eV": {"HSE06": 2.86, "r2SCAN": 1.91}, "below_conduction_band_in_HSE06_eV": 1.32}, {"transition": "(0/-1)", "above_valence_band_eV": {"HSE06": 2.54, "r2SCAN": 1.76}, "below_conduction_band_in_HSE06_eV": 1.64}], "parts_alone": {"C_O": {"stable_charges_in_HSE06": [5, 4, 0, -1, -2], "charge_transition_levels": [{"transition": "(+5/+4)", "above_valence_band_eV": {"HSE06": 0.52, "PBE0": 0.91, "r2SCAN": -0.32, "r2SCAN_in_the_large_cell": -0.35}, "below_conduction_band_in_HSE06_eV": 3.66}, {"transition": "(+4/0)", "above_valence_band_eV": {"HSE06": 2.3, "PBE0": 2.68, "r2SCAN": 1.34, "r2SCAN_in_the_large_cell": 1.34}, "below_conduction_band_in_HSE06_eV": 1.89}, {"transition": "(0/-1)", "above_valence_band_eV": {"HSE06": 3.69, "PBE0": 4.07, "r2SCAN": 2.6, "r2SCAN_in_the_large_cell": 2.63}, "below_conduction_band_in_HSE06_eV": 0.49}, {"transition": "(-1/-2)", "above_valence_band_eV": {"HSE06": 3.96, "PBE0": 4.36, "r2SCAN": 3.24, "r2SCAN_in_the_large_cell": 3.24}, "below_conduction_band_in_HSE06_eV": 0.22}], "levels_of_metastable_charges_between": [{"transition": "(+4/+3)", "above_valence_band_eV": {"HSE06": 2.46, "PBE0": 2.84, "r2SCAN": 1.39, "r2SCAN_in_the_large_cell": 1.42}, "below_conduction_band_in_HSE06_eV": 1.73}, {"transition": "(+3/+2)", "above_valence_band_eV": {"HSE06": 2.19, "PBE0": 2.58, "r2SCAN": 1.23, "r2SCAN_in_the_large_cell": 1.21}, "below_conduction_band_in_HSE06_eV": 1.99}, {"transition": "(+2/+1)", "above_valence_band_eV": {"HSE06": 2.64, "PBE0": 3.03, "r2SCAN": 1.64, "r2SCAN_in_the_large_cell": 1.64}, "below_conduction_band_in_HSE06_eV": 1.54}, {"transition": "(+1/0)", "above_valence_band_eV": {"HSE06": 1.9, "PBE0": 2.29, "r2SCAN": 1.11, "r2SCAN_in_the_large_cell": 1.1}, "below_conduction_band_in_HSE06_eV": 2.28}]}, "N_O": {"stable_charges_in_HSE06": [4, 2, 1, 0, -1], "charge_transition_levels": [{"transition": "(+4/+2)", "above_valence_band_eV": {"HSE06": 0.97, "PBE0": 1.35, "r2SCAN": 0.0, "r2SCAN_in_the_large_cell": 0.0}, "below_conduction_band_in_HSE06_eV": 3.21}, {"transition": "(+2/+1)", "above_valence_band_eV": {"HSE06": 1.22, "PBE0": 1.61, "r2SCAN": 0.31, "r2SCAN_in_the_large_cell": 0.31}, "below_conduction_band_in_HSE06_eV": 2.96}, {"transition": "(+1/0)", "above_valence_band_eV": {"HSE06": 1.61, "PBE0": 1.99, "r2SCAN": 0.55, "r2SCAN_in_the_large_cell": 0.57}, "below_conduction_band_in_HSE06_eV": 2.58}, {"transition": "(0/-1)", "above_valence_band_eV": {"HSE06": 2.48, "PBE0": 2.87, "r2SCAN": 1.72, "r2SCAN_in_the_large_cell": 1.73}, "below_conduction_band_in_HSE06_eV": 1.71}], "levels_of_metastable_charges_between": [{"transition": "(+4/+3)", "above_valence_band_eV": {"HSE06": 1.07, "PBE0": 1.46, "r2SCAN": 0.09, "r2SCAN_in_the_large_cell": 0.08}, "below_conduction_band_in_HSE06_eV": 3.11}, {"transition": "(+3/+2)", "above_valence_band_eV": {"HSE06": 0.87, "PBE0": 1.25, "r2SCAN": -0.08, "r2SCAN_in_the_large_cell": -0.08}, "below_conduction_band_in_HSE06_eV": 3.31}]}}, "states": [{"method": "HSE06", "charge": 4, "stable_for_fermi_levels_eV": [0.0, 0.45], "net_spin_μB": 1, "structure": "One C lies between the sites, with 1 N at 1.24 Å and 1 O at 1.27 Å. One N lies 0.36 Å from a 3-fold site of O, with 1 C at 1.24 Å, 3 Ga at 2.00 to 2.49 Å and 1 O at 2.34 Å. A 3-fold site of O is empty, 2.01 Å from the C and 2.75 Å from the N. Those two atoms are 1.24 Å apart. Of the host's other atoms, these have drawn apart: O–Ga from 1.94 to 2.96 Å. Its largest moments, in μB, are 0.38 on C, 0.17 on N, 0.15 on O and 0.10 on Ga.", "energy_eV": {"HSE06": 495.644}, "of_which_Kumagai_Oba_correction_eV": 2.267, "nearest_atoms": ["C 0.09 0.58 0.24", "N -1.13 0.38 0.40", "O 0.82 1.48 -0.29", "Ga -1.93 0.54 -1.43", "Ga -1.76 -1.03 1.84", "Ga 1.46 -2.70 -2.02", "Ga 1.58 -0.90 1.56", "Ga 1.56 0.61 -2.24", "Ga -1.79 2.21 1.95", "Ga 1.67 2.11 1.54", "O 1.62 -1.02 -3.19", "O -0.42 -2.38 -2.40"], "next_state_found": {"method": "HSE06", "higher_by_eV": {"HSE06": 0.04}, "net_spin_μB": 1, "structure": "One C lies between the sites, with 1 N at 1.26 Å, 1 O at 1.27 Å and 1 Ga at 2.30 Å. One N lies 0.79 Å from a 3-fold site of O, with 1 C at 1.26 Å, 2 Ga at 2.08 Å and 2 O at 2.31 to 2.65 Å. A 3-fold site of O is empty, 1.85 Å from the C and 2.35 Å from the N. Those two atoms are 1.26 Å apart. Of the host's other atoms, these have drawn apart: O–Ga from 1.94 to 2.63 Å. Its largest moments, in μB, are 0.49 on N and 0.21 on C."}}, {"method": "HSE06", "charge": 3, "stable_for_fermi_levels_eV": [0.45, 2.41], "net_spin_μB": 0, "structure": "One C lies between the sites, with 1 N at 1.28 Å, 1 O at 1.36 Å and 1 Ga at 2.05 Å. One N lies 0.41 Å from a 3-fold site of O, with 1 C at 1.28 Å, 3 Ga at 1.96 to 2.46 Å and 1 O at 2.28 Å. A 3-fold site of O is empty, 1.77 Å from the C and 2.69 Å from the N. Those two atoms are 1.28 Å apart. Of the host's other atoms, these have drawn apart: O–Ga from 1.94 to 3.02 Å.", "energy_eV": {"HSE06": 496.092}, "of_which_Kumagai_Oba_correction_eV": 1.273, "nearest_atoms": ["C 0.14 0.42 0.24", "N -1.13 0.43 0.41", "O 0.74 1.47 -0.37", "Ga -1.95 0.67 -1.35", "Ga 1.41 -0.76 1.32", "Ga -1.77 -0.93 1.80", "Ga 1.47 0.74 -2.15", "Ga 1.41 -2.58 -2.03", "Ga -1.80 2.28 1.89", "Ga 1.58 2.17 1.38", "O 1.56 -0.88 -3.15", "O -0.47 -2.27 -2.41", "O 0.09 -0.87 2.62"], "next_state_found": {"method": "HSE06", "higher_by_eV": {"HSE06": 0.07}, "net_spin_μB": 0, "structure": "One O lies between the sites, with 1 C at 1.29 Å, 1 Ga at 1.91 Å and 1 N at 2.25 Å. One C lies between the sites, with 1 O at 1.29 Å, 1 N at 1.32 Å and 1 Ga at 2.10 Å. One N lies on a 3-fold site of O, with 1 C at 1.32 Å, 3 Ga at 1.90 to 2.26 Å and 1 O at 2.25 Å. A 3-fold site of O is empty, 1.55 Å from the O, 1.60 Å from the C and 2.89 Å from the N. A 4-fold site of O is empty, 1.41 Å from the O, 2.57 Å from the C and 3.13 Å from the N. The two empty sites are 2.84 Å apart. Of the host's other atoms, these have drawn together: Ga–Ga from 3.62 to 2.82 Å and Ga–O from 3.30 to 2.05 Å."}}, {"method": "HSE06", "charge": 2, "stable_for_fermi_levels_eV": null, "net_spin_μB": 1, "structure": "One C lies between the sites, with 1 N at 1.23 Å, 2 Ga at 2.04 to 2.31 Å and 1 O at 2.63 Å. One N lies 0.88 Å from a 3-fold site of O, with 1 C at 1.23 Å and 2 Ga at 1.97 to 2.23 Å. A 3-fold site of O is empty, 1.09 Å from the C and 2.25 Å from the N. Those two atoms are 1.23 Å apart. Its largest moments, in μB, are 0.40 on C and 0.16 on N.", "energy_eV": {"HSE06": 498.503}, "of_which_Kumagai_Oba_correction_eV": 0.593}, {"method": "HSE06", "charge": 1, "stable_for_fermi_levels_eV": [2.42, 2.7], "net_spin_μB": 0, "structure": "One C lies 0.99 Å from a 3-fold site of O, with 1 N at 1.29 Å and 2 Ga at 1.96 to 2.06 Å. One N lies 0.93 Å from a 3-fold site of O, with 1 C at 1.29 Å and 2 Ga at 1.92 to 2.08 Å. Those two atoms are 1.29 Å apart.", "energy_eV": {"HSE06": 500.92}, "of_which_Kumagai_Oba_correction_eV": 0.149, "nearest_atoms": ["C -0.61 0.15 0.17", "N 0.61 -0.15 -0.17", "Ga 1.67 -0.69 1.34", "Ga -1.72 0.76 -1.32", "Ga -1.51 -0.81 1.75", "Ga 1.44 0.87 -1.77", "O -1.25 -2.39 0.59", "O 1.16 2.42 -0.63"], "next_state_found": {"method": "HSE06", "higher_by_eV": {"HSE06": 0.67}, "net_spin_μB": 2, "structure": "One C lies 0.85 Å from a 3-fold site of O, with 1 N at 1.34 Å, 3 Ga at 2.09 to 2.28 Å and 1 O at 2.71 Å. One N lies 0.63 Å from a 3-fold site of O, with 1 C at 1.34 Å and 3 Ga at 1.99 to 2.16 Å. Those two atoms are 1.34 Å apart. Its largest moments, in μB, are 0.93 on C, 0.30 on N, 0.10 on Ga and 0.10 on Ga."}}, {"method": "HSE06", "charge": 0, "stable_for_fermi_levels_eV": null, "net_spin_μB": 1, "structure": "One C lies 0.75 Å from a 3-fold site of O, with 1 N at 1.43 Å and 3 Ga at 2.01 to 2.06 Å. One N lies 0.65 Å from a 3-fold site of O, with 1 C at 1.43 Å and 3 Ga at 1.97 to 2.05 Å. Those two atoms are 1.43 Å apart. Its largest moments, in μB, are 0.49 on C and 0.15 on N.", "energy_eV": {"HSE06": 503.781}, "of_which_Kumagai_Oba_correction_eV": 0}, {"method": "HSE06", "charge": -1, "stable_for_fermi_levels_eV": [2.7, 4.18], "net_spin_μB": 0, "structure": "One C lies 0.66 Å from a 3-fold site of O, with 1 N at 1.55 Å and 3 Ga at 1.93 to 1.97 Å. One N lies 0.61 Å from a 3-fold site of O, with 1 C at 1.55 Å and 3 Ga at 1.91 to 2.00 Å. Those two atoms are 1.55 Å apart.", "energy_eV": {"HSE06": 506.326}, "of_which_Kumagai_Oba_correction_eV": 0.139, "nearest_atoms": ["C -0.19 0.00 0.75", "N 0.19 0.00 -0.75", "Ga -0.65 1.52 -1.55", "Ga -0.65 -1.52 -1.56", "Ga 0.67 -1.50 1.61", "Ga 0.67 1.50 1.62", "Ga -2.14 0.00 1.07", "Ga 2.19 0.00 -0.94"]}], "search": {"charges_tried": [-5, -4, -3, -2, -1, 0, 1, 2, 3, 4, 5, 6, 7], "r2SCAN_relaxations_in_the_small_cell": 755, "r2SCAN_relaxations_in_the_main_cell": 65, "HSE06_relaxations": 30}, "host_crystal": {"lattice": "relaxed in r²SCAN", "primitive_cell_Å": ["0.0000 3.0389 0.0000", "-1.3883 0.0000 5.6397", "6.1273 -1.5195 0.0024"], "atoms_Å": ["Ga 0.7000 0.0000 1.6630", "Ga 4.0390 1.5195 3.9792", "Ga 3.9246 0.0000 1.0480", "Ga 0.8144 1.5195 4.5941", "O 1.1667 0.0000 3.4363", "O 3.5723 1.5195 2.2059", "O 2.0360 0.0000 0.3591", "O 2.7030 1.5195 5.2830", "O 5.0319 0.0000 4.2674", "O -0.2929 1.5195 1.3748"], "static_permittivity_in_r2SCAN_xx_yy_zz": [10.2, 10.4, 12.2], "supercells": {"small": {"atoms": 80, "nearest_image_Å": 9.5}, "main": {"atoms": 170, "nearest_image_Å": 12.6, "matrix": [[-2, -2, -1], [-4, 1, 0], [1, -1, -2]], "k_point": [0.23, -0.188, -0.083]}, "large": {"atoms": 340, "nearest_image_Å": 16.3}}}, "notes_on_the_results": {"notes_with_values_in_HSE06_unless_they_name_another_method": ["C_O–N_O(+4) fits a point charge poorly, so its correction may be off by 0.2 eV, by a rough estimate.", "C_O–N_O(+4) has a state in which atoms of the host have joined or left their sites, which isn't counted, whether the host or a guest holds the further holes. It would lie under the less positive charges for a Fermi level below 0.72 eV. The state that is given lies 0.27 eV above it.", "C_O–N_O(+5) has a state in which atoms of the host have joined or left their sites, which isn't counted, whether the host or a guest holds the further holes. It would lie under the less positive charges for a Fermi level below 1.41 eV.", "C_O–N_O(+7) has a state in which atoms of the host have joined or left their sites, which isn't counted, whether the host or a guest holds the further holes. It would lie under the less positive charges for a Fermi level below 0.82 eV.", "C_O(+5) has a charge correction of 3.4 eV, so its energy is less sure.", "C_O(+5) fits a point charge poorly, so its correction may be off by 0.2 eV, by a rough estimate.", "C_O(+2) has more of the host's atoms off their sites than at -2, so its further carriers may be held by the rearranged host as much as by the defect.", "C_O(+6) has a state in which atoms of the host have joined or left their sites, which isn't counted, whether the host or a guest holds the further holes. It would lie under the less positive charges for a Fermi level below 1.61 eV.", "N_O(+5) has a state in which atoms of the host have joined or left their sites, which isn't counted, whether the host or a guest holds the further holes. It would lie under the less positive charges for a Fermi level below 1.03 eV.", "In HSE06 the host traps a hole by itself, 0.24 eV from the band's edge, so a further one that a defect holds no more than 0.05 eV deeper isn't counted."]}, "run_times": ["search of many r²SCAN relaxations, four at a time, in the small cell, 16 runs (80 atoms): 455 to 2,109 s each on 16 vCPUs (AMD EPYC).", "r²SCAN relaxation, in the main cell, 67 runs: 52 to 277 s each on 8 vCPUs (AMD EPYC, Intel Xeon).", "HSE06 band edges, in the primitive cell (10 atoms): 16 s on 32 vCPUs (AMD EPYC).", "r²SCAN band edges, in the primitive cell, 2 runs (10 atoms): 4 to 44 s each on 32 vCPUs (AMD EPYC).", "HSE06 relaxation, in the main cell, 31 runs: 7 to 18 s each on one H100.", "r²SCAN relaxation, in the large cell: 58 s on 32 vCPUs (AMD EPYC).", "r²SCAN relaxation, in the large cell, 6 runs: 6 to 13 s each on one H100.", "PBE0 relaxation, in the main cell, 7 runs: 6 to 9 s each on one H100.", "PBE0 band edges, in the primitive cell (10 atoms): 13 s on 32 vCPUs (AMD EPYC)."]}